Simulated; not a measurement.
{"formula": "La4Ge3", "space_group": "I-43d", "property": "Seebeck coefficient against doping and temperature", "of": {"carriers": "electrons"}, "method": {"name": "Boltzmann equation at a constant relaxation time, on r²SCAN's bands with spin–orbit coupling", "program": "The DFT code and BoltzTraP2 26.3.1", "known_error": "In our tests on six undoped semimetals at 300 K, it had the wrong sign in four, and missed the measured coefficients by 9 to 177 μV/K. In later tests with the DFT code on ScAs and WSi₂, whose bands overlap by over 1 eV, it had the right signs, and missed their small coefficients by up to 7 μV/K. In our tests on 18 doped crystals with gaps under 1 eV in r²SCAN, it missed 76 measured coefficients by 24 μV/K in the median, and nine in ten by under 100."}, "notes": ["BoltzTraP2 interpolated the bands from 99 k-points that symmetry leaves distinct, and misses further points near the edges by about 2 meV.", "Each mass is that of one parabolic band with as many electrons and the same conductivity or Seebeck coefficient. Those are of the electrons alone, and count the undoped crystal's own among them.", "While one sign of carrier conducts, the coefficient depends on how the relaxation time changes with energy, and not on its length. The second set of values has scattering in proportion to the density of states, which in doped crystals missed measurements by more, nearly always falling short, and sometimes had the wrong sign. Among undoped semimetals it had the measured sign in CoSi, NbP, NbAs, TaAs and ScAs, but on r²SCAN's bands not in Fe₂VAl.", "Doping only moves the Fermi level in the static crystal's bands, which is crude at 10²¹ per cm³. Phonon drag and polarons are left out, and whether the crystal can be so doped or so heated isn't calculated."], "caution": "Some of these results are doubtful; see the notes after them.", "values": {"net_doping_per_cm3": [1e+18, 1e+19, 1e+20, 1e+21], "seebeck_coefficient_microvolt_per_K": {"300 K": [-11, -43, -80, -78], "600 K": [37, 25, -70, -121], "900 K": [40, 37, -5, -136]}, "seebeck_coefficient_with_scattering_by_density_of_states_microvolt_per_K": {"300 K": [53, 55, 24, 58], "600 K": [51, 53, 66, 61], "900 K": [41, 42, 53, 78]}, "conductivity_over_relaxation_time_1e18_per_ohm_m_s": {"300 K": [3.0, 3.2, 6.8, 21], "600 K": [6.2, 6.0, 6.5, 20], "900 K": [10, 10, 9.8, 18]}, "undoped_seebeck_coefficient_microvolt_per_K": {"300 K": -6, "600 K": 38, "900 K": 41}, "undoped_seebeck_coefficient_with_scattering_by_density_of_states_microvolt_per_K": {"300 K": 52, "600 K": 51, "900 K": 40}, "undoped_conductivity_over_relaxation_time_1e18_per_ohm_m_s": {"300 K": 3.0, "600 K": 6.2, "900 K": 10}, "undoped_carriers_of_each_sign_per_cm3": {"300 K": 1.2e+19, "600 K": 4e+19, "900 K": 1.2e+20}, "fermi_level_above_the_conduction_band_bottom_eV": {"300 K": [0.02, 0.03, 0.09, 0.23], "600 K": [-0.02, -0.01, 0.04, 0.19], "900 K": [-0.04, -0.04, -0.01, 0.15]}, "conductivity_mass_in_electron_masses": {"300 K": [0.27, 0.29, 0.43, 1.3], "600 K": [0.63, 0.64, 0.74, 1.5], "900 K": [1.2, 1.2, 1.2, 1.7]}, "seebeck_mass_in_electron_masses": {"300 K": [0.6, 0.63, 0.72, 2.7], "600 K": [1.0, 1.0, 1.2, 2.4], "900 K": [1.7, 1.7, 1.8, 2.4]}, "highest_power_factor_over_relaxation_time_1e10_W_per_m_K2_s": {"300 K": 13, "600 K": 28, "900 K": 33}, "doping_at_that_power_factor_per_cm3": {"300 K": 1e+21, "600 K": 1e+21, "900 K": 1e+21}, "seebeck_coefficient_at_that_power_factor_microvolt_per_K": {"300 K": -78, "600 K": -121, "900 K": -136}, "overlap_of_these_bands_eV": 0.08}, "structure": {"cell": {"a": 9.397}, "sites": [["La", "16c", 0.0656, 0.0656, 0.0656], ["Ge", "12a", 0.375, 0, 0.25]], "relaxed_in": "r²SCAN", "starting_structure": "a calculated one from the Open Quantum Materials Database"}, "ground_state": {"method": "r²SCAN", "program": "dft", "energy_above_hull_meV_per_atom": 0, "magnetic_order": "none"}, "notes_on_the_results": {"notes": ["The undoped crystal's own electrons and holes change the coefficient by 10 μV/K or more up to 10²⁰ per cm³ at 300 K, up to 10²⁰ at 600 K and up to 10²¹ at 900 K, and the second set's often at heavier doping and lower temperature too. Those values, of which some even have their sign reversed, hang on the overlap, and on giving electrons and holes the same relaxation time. r²SCAN can close a real gap. HSE06 gives these bands no gap.", "The bands have an overlap of 0.08 eV, against an overlap of 0.18 eV without spin–orbit coupling. A narrow gap or an overlap can change much with the method, and these results with it. r²SCAN puts empty f bands too low and filled ones too high, so these results would be unreliable if the narrow f bands of La lay near a band edge, which this calculation doesn't tell.", "Within 0.3 eV of their bottom, the conduction bands have minima at a point near k = (0.17, 0, 0) (6 valleys), at Γ (one valley, 0.21 eV higher), at a point near k = (0.77, 0.18, 0.18) (3 valleys, in one spin–orbit branch, 0.25 eV higher), at a point near k = (0.5, 0, 0) (6 valleys, 0.26 eV higher) and further off at other points. Here k is in the reciprocal axes of the conventional cell. Valleys with a barrier of under 15 meV between them count as one. Where the coupling parts the spins, a valley that is named for a point may lie beside it.", "If the real crystal has a gap, even HSE06 may leave it too narrow or closed, since the structure was relaxed without one, which can move the bonds that set it.", "The undoped values hang on the overlap, and the coefficient above all on the assumption that electrons and holes have the same relaxation time. At 300 K the two sets disagree even in its sign, so the bands alone don't settle it.", "The highest power factor is sought among the dopings of 10¹⁷ to 10²¹ per cm³ that give the coefficient the carriers' own sign, and leave the Fermi level within 0.5 eV of the overlap. At 300, 600 and 900 K it is still rising at one of those limits. At 300 K its coefficient is under 100 μV/K in size, so the carriers' own conduction of heat would leave a poor thermoelectric.", "The remaining notes are on the crystal's structure and ground state.", "The ground state's bands, in r²SCAN, touch or overlap only slightly, and that functional can close a real gap."]}, "run_times": {"this_property": ["r²SCAN+SOC single point with band energies, 4 runs (14 atoms, 5×5×5 k-mesh): from 34 s (bands at 10 k-points) to 71 s (bands at 53 k-points) on 16 vCPUs (AMD EPYC), summing to 3.9 min.", "BoltzTraP2, band interpolation and Boltzmann transport (14 atoms, 30 bands, 99 irreducible k-points): 9 s on 4 vCPUs (AMD EPYC).", "BoltzTraP2, band interpolation and search for valleys (14 atoms, 30 bands, 99 irreducible k-points): 7 s on 4 vCPUs (AMD EPYC).", "Together these used 64 vCPU-minutes."]}}